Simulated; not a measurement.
{"formula": "BaAg2SiTeS3", "space_group": "Cm", "property": "effective masses", "method": {"name": "r²SCAN+rVV10 without spin–orbit coupling or phonons, as the bare bands' conductivity masses, averaged over each edge's carriers at 300 K", "program": "The DFT code and BoltzTraP2 26.3.1", "known_error": "In our tests against HSE06 with spin–orbit coupling, r²SCAN's mean masses were 8% off for the electrons of 12 semiconductors and 13% off for the holes of nine, which were mostly too light."}, "notes": ["A carrier's mass is the harmonic mean over directions.", "The distance to the next band is the least at one k-point, among the states within 0.1 eV of the edge.", "Coordinates of k are in the reciprocal axes of the conventional cell.", "The remaining notes are on the crystal's structure and ground state.", "r²SCAN+rVV10 puts Cu's and Ag's filled d levels too high, so such a compound's gap is typically 0.6 to 1.1 eV too narrow, and can close."], "values": {"electron_mass_mₑ": 0.24, "electron_masses_by_direction_mₑ": {"along b": 0.2, "at 10° from the normal to the ab plane": 0.22, "at 10° from a": 0.34}, "electron_density_of_states_mass_mₑ": 0.24, "effective_density_of_conduction_states_at_300_K_per_cm3": 2.9e+18, "conduction_bottom_at": "Γ", "distance_to_the_next_conduction_band_eV": 1.48, "hole_mass_mₑ": 0.51, "hole_masses_by_direction_mₑ": {"at 13° from [101]": 0.38, "along b": 0.49, "at 5° from [10−1]": 0.79}, "hole_density_of_states_mass_mₑ": 0.51, "effective_density_of_valence_states_at_300_K_per_cm3": 9.2e+18, "valence_top_at": "zone-boundary point k = (1, 0, −0.5)", "distance_to_the_next_valence_band_eV": 1.19}, "structure": {"cell": {"a": 8.259, "b": 9.503, "c": 6.393, "beta": 127.74}, "sites": [["Ag", "4b", 0, 0.2384, 0], ["Ba", "2a", 0.4866, 0, 0.4561], ["Si", "2a", 0.0443, 0, 0.5318], ["Te", "2a", 0.6852, 0, 0.1067], ["S", "2a", 0.0478, 0, 0.8669], ["S", "4b", 0.1769, 0.1863, 0.5141]], "relaxed_in": "r²SCAN+rVV10", "starting_structure": "a calculated one from the Open Quantum Materials Database"}, "ground_state": {"method": "r²SCAN+rVV10", "program": "dft", "energy_above_hull_meV_per_atom": 87, "magnetic_order": "none"}, "run_times": {"this_property": ["r²SCAN+rVV10 single point with band energies, 5 runs (8 atoms, 48 k-points): from 9 s (bands at 89 k-points) to 19 s (bands at 258 k-points) on 16 vCPUs (AMD EPYC), summing to 75 s.", "BoltzTraP2, band interpolation and Boltzmann transport (8 atoms, 2 bands, 552 irreducible k-points): 5 s on 4 vCPUs (Intel Xeon).", "Together these used 20 vCPU-minutes."]}}